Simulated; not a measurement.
{"series": "dissociative adsorption, as the face changes (reaction: NH₃(g) → NH₂* + H*; crystal: Ge; cover of the other sites: H)", "what_changes": "the face", "about": "These values are gathered from the members' own records, and the series may have further members that aren't given here. A pair of members is compared in the methods that have both. The methods disagree on it if two put it in opposite orders, each by more than any stated margin, and it's otherwise too close to tell if one is within that margin. Signs are counted likewise. A percentage is null where the mean size is within the margin. Agreement between methods doesn't show that they're right.", "quantities": [{"quantity": "the barrier from the lowest earlier minimum on the surface to the saddle, in eV", "methods_and_checks": ["Plane-wave PAW DFT on slabs in the DFT code, with no zero-point terms. A learned potential proposed the structures, r²SCAN+rVV10 converged them, and any other method is a single point on those. This sort of step missed our check against measurements. Against 3 measured activation energies of hydrides' and HCl's sticking on Si(001) and Ge(001), with zero-point terms added and the lowest of our mechanisms for each, r²SCAN+rVV10 was off by 0.33 eV on average (98% of their mean size), and too low in each. On the same structures the error was 0.26 eV (77%) in HSE06-D3(BJ), 0.21 eV (62%) in rev-vdW-DF2, 0.19 eV (57%) in RPBE. An apparent activation energy of sticking is only a rough measure of the saddle's energy from the gas. RPBE has no dispersion term, so can put a state that dispersion binds, as it does a large adsorbed molecule, far too high. The methods' agreement is therefore also counted without it. A value “on a cluster” is a hybrid's on the slab, corrected to the named method on a cluster that is cut from it, and so isn't independent of that hybrid's."], "members": [{"member": "(001)-2×1, at the two atoms of one dimer (bare Ge and bare Ge)", "r²SCAN+rVV10": 1.2, "HSE06-D3(BJ)": 1.32, "rev-vdW-DF2": 1.27, "RPBE": 1.32, "ωB97M-V on a cluster": 1.45}, {"member": "(110), at two bonded surface atoms (bare Ge and bare Ge)", "r²SCAN+rVV10": 1.49, "CCSD(T) on a cluster": 1.64, "HSE06-D3(BJ)": 1.63, "rev-vdW-DF2": 1.58, "RPBE": 1.59, "ωB97M-V on a cluster": 1.75}], "agreement": {"margin": 0.03, "all methods but RPBE and ωB97M-V on a cluster and CCSD(T) on a cluster": {"on_each_member's_sign": {"agree": 2, "disagree": 0}, "on_each_pair's_order": {"agree": 1, "disagree": 0}}, "all methods": {"on_each_member's_sign": {"agree": 2, "disagree": 0}, "on_each_pair's_order": {"agree": 1, "disagree": 0}}, "HSE06-D3(BJ) against r²SCAN+rVV10": {"on_each_member's_sign": {"agree": 2, "disagree": 0}, "on_each_pair's_order": {"agree": 1, "disagree": 0}, "mean_difference": 0.13, "mean_absolute_difference_as_percent_of_the_mean_size": 9.7, "mean_absolute_difference_in_changes_between_members_as_percent_of_their_mean_size": 6.9}, "rev-vdW-DF2 against r²SCAN+rVV10": {"on_each_member's_sign": {"agree": 2, "disagree": 0}, "on_each_pair's_order": {"agree": 1, "disagree": 0}, "mean_difference": 0.08, "mean_absolute_difference_as_percent_of_the_mean_size": 5.9, "mean_absolute_difference_in_changes_between_members_as_percent_of_their_mean_size": 6.9}, "RPBE against r²SCAN+rVV10": {"on_each_member's_sign": {"agree": 2, "disagree": 0}, "on_each_pair's_order": {"agree": 1, "disagree": 0}, "mean_difference": 0.11, "mean_absolute_difference_as_percent_of_the_mean_size": 8.2, "mean_absolute_difference_in_changes_between_members_as_percent_of_their_mean_size": 6.9}, "ωB97M-V on a cluster against r²SCAN+rVV10": {"on_each_member's_sign": {"agree": 2, "disagree": 0}, "on_each_pair's_order": {"agree": 1, "disagree": 0}, "mean_difference": 0.255, "mean_absolute_difference_as_percent_of_the_mean_size": 19.0, "mean_absolute_difference_in_changes_between_members_as_percent_of_their_mean_size": 3.4}}}, {"quantity": "the largest rise on the whole way from the reactants to the products, any desorption included, in eV", "methods_and_checks": ["Plane-wave PAW DFT on slabs in the DFT code, with no zero-point terms. A learned potential proposed the structures, r²SCAN+rVV10 converged them, and any other method is a single point on those. This sort of step missed our check against measurements. Against 3 measured activation energies of hydrides' and HCl's sticking on Si(001) and Ge(001), with zero-point terms added and the lowest of our mechanisms for each, r²SCAN+rVV10 was off by 0.33 eV on average (98% of their mean size), and too low in each. On the same structures the error was 0.26 eV (77%) in HSE06-D3(BJ), 0.21 eV (62%) in rev-vdW-DF2, 0.19 eV (57%) in RPBE. An apparent activation energy of sticking is only a rough measure of the saddle's energy from the gas. RPBE has no dispersion term, so can put a state that dispersion binds, as it does a large adsorbed molecule, far too high. The methods' agreement is therefore also counted without it. A value “on a cluster” is a hybrid's on the slab, corrected to the named method on a cluster that is cut from it, and so isn't independent of that hybrid's."], "members": [{"member": "(001)-2×1, at the two atoms of one dimer (bare Ge and bare Ge)", "r²SCAN+rVV10": 1.2, "HSE06-D3(BJ)": 1.32, "rev-vdW-DF2": 1.27, "RPBE": 1.32, "ωB97M-V on a cluster": 1.45}, {"member": "(110), at two bonded surface atoms (bare Ge and bare Ge)", "r²SCAN+rVV10": 1.49, "CCSD(T) on a cluster": 1.64, "HSE06-D3(BJ)": 1.63, "rev-vdW-DF2": 1.58, "RPBE": 1.59, "ωB97M-V on a cluster": 1.75}], "agreement": {"margin": 0.03, "all methods but RPBE and ωB97M-V on a cluster and CCSD(T) on a cluster": {"on_each_member's_sign": {"agree": 2, "disagree": 0}, "on_each_pair's_order": {"agree": 1, "disagree": 0}}, "all methods": {"on_each_member's_sign": {"agree": 2, "disagree": 0}, "on_each_pair's_order": {"agree": 1, "disagree": 0}}, "HSE06-D3(BJ) against r²SCAN+rVV10": {"on_each_member's_sign": {"agree": 2, "disagree": 0}, "on_each_pair's_order": {"agree": 1, "disagree": 0}, "mean_difference": 0.13, "mean_absolute_difference_as_percent_of_the_mean_size": 9.7, "mean_absolute_difference_in_changes_between_members_as_percent_of_their_mean_size": 6.9}, "rev-vdW-DF2 against r²SCAN+rVV10": {"on_each_member's_sign": {"agree": 2, "disagree": 0}, "on_each_pair's_order": {"agree": 1, "disagree": 0}, "mean_difference": 0.08, "mean_absolute_difference_as_percent_of_the_mean_size": 5.9, "mean_absolute_difference_in_changes_between_members_as_percent_of_their_mean_size": 6.9}, "RPBE against r²SCAN+rVV10": {"on_each_member's_sign": {"agree": 2, "disagree": 0}, "on_each_pair's_order": {"agree": 1, "disagree": 0}, "mean_difference": 0.11, "mean_absolute_difference_as_percent_of_the_mean_size": 8.2, "mean_absolute_difference_in_changes_between_members_as_percent_of_their_mean_size": 6.9}, "ωB97M-V on a cluster against r²SCAN+rVV10": {"on_each_member's_sign": {"agree": 2, "disagree": 0}, "on_each_pair's_order": {"agree": 1, "disagree": 0}, "mean_difference": 0.255, "mean_absolute_difference_as_percent_of_the_mean_size": 19.0, "mean_absolute_difference_in_changes_between_members_as_percent_of_their_mean_size": 3.4}}}, {"quantity": "the saddle's energy from the gas, in eV", "methods_and_checks": ["Plane-wave PAW DFT on slabs in the DFT code, with no zero-point terms. A learned potential proposed the structures, r²SCAN+rVV10 converged them, and any other method is a single point on those. This sort of step missed our check against measurements. Against 3 measured activation energies of hydrides' and HCl's sticking on Si(001) and Ge(001), with zero-point terms added and the lowest of our mechanisms for each, r²SCAN+rVV10 was off by 0.33 eV on average (98% of their mean size), and too low in each. On the same structures the error was 0.26 eV (77%) in HSE06-D3(BJ), 0.21 eV (62%) in rev-vdW-DF2, 0.19 eV (57%) in RPBE. An apparent activation energy of sticking is only a rough measure of the saddle's energy from the gas. RPBE has no dispersion term, so can put a state that dispersion binds, as it does a large adsorbed molecule, far too high. The methods' agreement is therefore also counted without it. A value “on a cluster” is a hybrid's on the slab, corrected to the named method on a cluster that is cut from it, and so isn't independent of that hybrid's."], "members": [{"member": "(001)-2×1, at the two atoms of one dimer (bare Ge and bare Ge)", "r²SCAN+rVV10": 0.07, "HSE06-D3(BJ)": 0.2, "rev-vdW-DF2": 0.29, "RPBE": 0.67, "ωB97M-V on a cluster": 0.28}, {"member": "(110), at two bonded surface atoms (bare Ge and bare Ge)", "r²SCAN+rVV10": 0.29, "CCSD(T) on a cluster": 0.45, "HSE06-D3(BJ)": 0.41, "rev-vdW-DF2": 0.55, "RPBE": 1.0, "ωB97M-V on a cluster": 0.5}], "agreement": {"margin": 0.03, "all methods but RPBE and ωB97M-V on a cluster and CCSD(T) on a cluster": {"on_each_member's_sign": {"agree": 2, "disagree": 0}, "on_each_pair's_order": {"agree": 1, "disagree": 0}}, "all methods": {"on_each_member's_sign": {"agree": 2, "disagree": 0}, "on_each_pair's_order": {"agree": 1, "disagree": 0}}, "HSE06-D3(BJ) against r²SCAN+rVV10": {"on_each_member's_sign": {"agree": 2, "disagree": 0}, "on_each_pair's_order": {"agree": 1, "disagree": 0}, "mean_difference": 0.125, "mean_absolute_difference_as_percent_of_the_mean_size": 69.4, "mean_absolute_difference_in_changes_between_members_as_percent_of_their_mean_size": 4.5}, "rev-vdW-DF2 against r²SCAN+rVV10": {"on_each_member's_sign": {"agree": 2, "disagree": 0}, "on_each_pair's_order": {"agree": 1, "disagree": 0}, "mean_difference": 0.24, "mean_absolute_difference_as_percent_of_the_mean_size": 133.3, "mean_absolute_difference_in_changes_between_members_as_percent_of_their_mean_size": 18.2}, "RPBE against r²SCAN+rVV10": {"on_each_member's_sign": {"agree": 2, "disagree": 0}, "on_each_pair's_order": {"agree": 1, "disagree": 0}, "mean_difference": 0.655, "mean_absolute_difference_as_percent_of_the_mean_size": 363.9, "mean_absolute_difference_in_changes_between_members_as_percent_of_their_mean_size": 50.0}, "ωB97M-V on a cluster against r²SCAN+rVV10": {"on_each_member's_sign": {"agree": 2, "disagree": 0}, "on_each_pair's_order": {"agree": 1, "disagree": 0}, "mean_difference": 0.21, "mean_absolute_difference_as_percent_of_the_mean_size": 116.7, "mean_absolute_difference_in_changes_between_members_as_percent_of_their_mean_size": 0.0}}}, {"quantity": "the adsorption energy, in eV", "methods_and_checks": ["Plane-wave PAW DFT on slabs in the DFT code, with no zero-point terms. A learned potential proposed the structures, r²SCAN+rVV10 converged them, and any other method is a single point on those. This sort of step missed our check against measurements. Against 3 measured activation energies of hydrides' and HCl's sticking on Si(001) and Ge(001), with zero-point terms added and the lowest of our mechanisms for each, r²SCAN+rVV10 was off by 0.33 eV on average (98% of their mean size), and too low in each. On the same structures the error was 0.26 eV (77%) in HSE06-D3(BJ), 0.21 eV (62%) in rev-vdW-DF2, 0.19 eV (57%) in RPBE. An apparent activation energy of sticking is only a rough measure of the saddle's energy from the gas. RPBE has no dispersion term, so can put a state that dispersion binds, as it does a large adsorbed molecule, far too high. The methods' agreement is therefore also counted without it. A value “on a cluster” is a hybrid's on the slab, corrected to the named method on a cluster that is cut from it, and so isn't independent of that hybrid's."], "members": [{"member": "(001)-2×1, at the two atoms of one dimer (bare Ge and bare Ge)", "r²SCAN+rVV10": -1.13, "HSE06-D3(BJ)": -1.12, "rev-vdW-DF2": -0.97, "RPBE": -0.64, "ωB97M-V on a cluster": -1.17}, {"member": "(110), at two bonded surface atoms (bare Ge and bare Ge)", "r²SCAN+rVV10": -1.2, "CCSD(T) on a cluster": -1.2, "HSE06-D3(BJ)": -1.22, "rev-vdW-DF2": -1.02, "RPBE": -0.59, "ωB97M-V on a cluster": -1.25}], "agreement": {"margin": 0.03, "all methods but RPBE and ωB97M-V on a cluster and CCSD(T) on a cluster": {"on_each_member's_sign": {"agree": 2, "disagree": 0}, "on_each_pair's_order": {"agree": 1, "disagree": 0}}, "all methods": {"on_each_member's_sign": {"agree": 2, "disagree": 0}, "on_each_pair's_order": {"agree": 0, "disagree": 1}}, "HSE06-D3(BJ) against r²SCAN+rVV10": {"on_each_member's_sign": {"agree": 2, "disagree": 0}, "on_each_pair's_order": {"agree": 1, "disagree": 0}, "mean_difference": -0.005, "mean_absolute_difference_as_percent_of_the_mean_size": 1.3, "mean_absolute_difference_in_changes_between_members_as_percent_of_their_mean_size": 42.9}, "rev-vdW-DF2 against r²SCAN+rVV10": {"on_each_member's_sign": {"agree": 2, "disagree": 0}, "on_each_pair's_order": {"agree": 1, "disagree": 0}, "mean_difference": 0.17, "mean_absolute_difference_as_percent_of_the_mean_size": 14.6, "mean_absolute_difference_in_changes_between_members_as_percent_of_their_mean_size": 28.6}, "RPBE against r²SCAN+rVV10": {"on_each_member's_sign": {"agree": 2, "disagree": 0}, "on_each_pair's_order": {"agree": 0, "disagree": 1}, "mean_difference": 0.55, "mean_absolute_difference_as_percent_of_the_mean_size": 47.2, "mean_absolute_difference_in_changes_between_members_as_percent_of_their_mean_size": 171.4}, "ωB97M-V on a cluster against r²SCAN+rVV10": {"on_each_member's_sign": {"agree": 2, "disagree": 0}, "on_each_pair's_order": {"agree": 1, "disagree": 0}, "mean_difference": -0.045, "mean_absolute_difference_as_percent_of_the_mean_size": 3.9, "mean_absolute_difference_in_changes_between_members_as_percent_of_their_mean_size": 14.3}}}, {"quantity": "the reaction energy, in eV", "methods_and_checks": ["Plane-wave PAW DFT on slabs in the DFT code, with no zero-point terms. A learned potential proposed the structures, r²SCAN+rVV10 converged them, and any other method is a single point on those. This sort of step missed our check against measurements. Against 3 measured activation energies of hydrides' and HCl's sticking on Si(001) and Ge(001), with zero-point terms added and the lowest of our mechanisms for each, r²SCAN+rVV10 was off by 0.33 eV on average (98% of their mean size), and too low in each. On the same structures the error was 0.26 eV (77%) in HSE06-D3(BJ), 0.21 eV (62%) in rev-vdW-DF2, 0.19 eV (57%) in RPBE. An apparent activation energy of sticking is only a rough measure of the saddle's energy from the gas. RPBE has no dispersion term, so can put a state that dispersion binds, as it does a large adsorbed molecule, far too high. The methods' agreement is therefore also counted without it. A value “on a cluster” is a hybrid's on the slab, corrected to the named method on a cluster that is cut from it, and so isn't independent of that hybrid's."], "members": [{"member": "(001)-2×1, at the two atoms of one dimer (bare Ge and bare Ge)", "r²SCAN+rVV10": -1.15, "HSE06-D3(BJ)": -1.08, "rev-vdW-DF2": -0.76, "RPBE": -0.47, "ωB97M-V on a cluster": -1.2}, {"member": "(110), at two bonded surface atoms (bare Ge and bare Ge)", "r²SCAN+rVV10": -1.2, "CCSD(T) on a cluster": -1.24, "HSE06-D3(BJ)": -1.16, "rev-vdW-DF2": -0.8, "RPBE": -0.44, "ωB97M-V on a cluster": -1.25}], "agreement": {"margin": 0.03, "all methods but RPBE and ωB97M-V on a cluster and CCSD(T) on a cluster": {"on_each_member's_sign": {"agree": 2, "disagree": 0}, "on_each_pair's_order": {"agree": 1, "disagree": 0}}, "all methods": {"on_each_member's_sign": {"agree": 2, "disagree": 0}, "on_each_pair's_order": {"agree": 0, "disagree": 0, "too_close_to_tell": 1}}, "HSE06-D3(BJ) against r²SCAN+rVV10": {"on_each_member's_sign": {"agree": 2, "disagree": 0}, "on_each_pair's_order": {"agree": 1, "disagree": 0}, "mean_difference": 0.055, "mean_absolute_difference_as_percent_of_the_mean_size": 4.7, "mean_absolute_difference_in_changes_between_members_as_percent_of_their_mean_size": 60.0}, "rev-vdW-DF2 against r²SCAN+rVV10": {"on_each_member's_sign": {"agree": 2, "disagree": 0}, "on_each_pair's_order": {"agree": 1, "disagree": 0}, "mean_difference": 0.395, "mean_absolute_difference_as_percent_of_the_mean_size": 33.6, "mean_absolute_difference_in_changes_between_members_as_percent_of_their_mean_size": 20.0}, "RPBE against r²SCAN+rVV10": {"on_each_member's_sign": {"agree": 2, "disagree": 0}, "on_each_pair's_order": {"agree": 0, "disagree": 0, "too_close_to_tell": 1}, "mean_difference": 0.72, "mean_absolute_difference_as_percent_of_the_mean_size": 61.3, "mean_absolute_difference_in_changes_between_members_as_percent_of_their_mean_size": 160.0}, "ωB97M-V on a cluster against r²SCAN+rVV10": {"on_each_member's_sign": {"agree": 2, "disagree": 0}, "on_each_pair's_order": {"agree": 1, "disagree": 0}, "mean_difference": -0.05, "mean_absolute_difference_as_percent_of_the_mean_size": 4.3, "mean_absolute_difference_in_changes_between_members_as_percent_of_their_mean_size": 0.0}}}]}